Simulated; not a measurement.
{"formula": "HfZrCo", "space_group": "Fmmm", "property": "magnetic ordering temperature, exchange couplings and magnons", "method": {"name": "r²SCAN linear response, with a classical Monte Carlo", "program": "The DFT code and UppASD 6.0.2"}, "notes": ["The spins are turned slightly, with all the electrons free to relax, and the energy is mapped on E = −Σ J e·e over pairs of unit vectors, so a positive J favours parallel spins.", "The Curie–Weiss temperature is much rougher than an ordering temperature, and can have the wrong sign where couplings compete.", "A coupling's neighbours are the number of such pairs that an atom of its first site has, on average.", "The values leave out spin–orbit coupling.", "The remaining notes are on the crystal's structure and ground state.", "r²SCAN puts the magnetic metals Cr, Fe and Co too low in energy beside many of their compounds, so one that has been made can seem unstable, most of all where that element is among its competing phases.", "r²SCAN can give a metal moments that are too large, or that the real one lacks, and can choose the wrong order."], "caution": "Some of these results are doubtful; see the notes after them.", "structure": {"cell": {"a": 5.561, "b": 8.815, "c": 8.943}, "sites": [["Hf", "8i", 0, 0, 0.1758], ["Zr", "8h", 0, 0.3249, 0], ["Co", "8f", 0.25, 0.25, 0.25]], "relaxed_in": "r²SCAN", "starting_structure": "a calculated one from the Open Quantum Materials Database"}, "values": {"neel_temperature_K": 181, "mean_field_temperature_K": 233, "curie_weiss_temperature_K": -46, "model_keeps_the_order": true, "magnon_bandwidth_meV": 237, "fastest_magnon_speed_km_per_s": 81, "slowest_magnon_speed_km_per_s": 50, "mean_spins_with_what_they_induce_μB": {"Co": 0.62}, "chief_couplings": [{"pair": "Co–Co", "distance_Å": 2.78, "neighbours": 2, "spins": "opposed", "J_meV": -13.7}, {"pair": "Co–Co", "distance_Å": 4.41, "neighbours": 2, "spins": "parallel", "J_meV": 2.0}, {"pair": "Co–Co", "distance_Å": 4.47, "neighbours": 2, "spins": "opposed", "J_meV": 1.4}, {"pair": "Co–Co", "distance_Å": 5.56, "neighbours": 2, "spins": "parallel", "J_meV": 1.9}, {"pair": "Co–Co", "distance_Å": 6.28, "neighbours": 4, "spins": "opposed", "J_meV": -3.1}, {"pair": "Co–Co", "distance_Å": 6.87, "neighbours": 8, "spins": "parallel", "J_meV": 1.5}]}, "ground_state": {"method": "r²SCAN", "program": "dft", "energy_above_hull_meV_per_atom": 87, "magnetic_order": "antiferromagnetic"}, "notes_on_the_results": {"notes": ["In this calculation it is a metal.", "All of one atom's couplings add up to: Co +60.3 meV. In such a sum each counts as positive where it favours this order. The model fades them out between 12 and 24 Å, and each sum is of the faded ones, though the chief couplings are given whole. In the model, parallel spins lie 36 meV per spin above this order, with the structure held.", "In the model this order is stable against every small turn, so no spiral, canting or other order lies lower.", "Moments this small change their size as they turn, which the model leaves out, so the temperatures may be wrong by a factor of two or more.", "The magnons are from linear spin-wave theory without anisotropy. The higher magnons would be broadened by the electrons' spin flips. The model holds these small moments at a fixed size, so its magnons may be far off.", "The response is on a k-mesh of 500 points, with a smearing of 0.1 eV.", "A metal's distant couplings converge slowly. In our test on 142 metals of up to 16 atoms, by the force theorem, a k-mesh 1.5 times as fine, with the couplings faded out by 36 Å, changed the mean-field temperature by a median 1%. It changed those stiffnesses and magnon speeds that we would give as values by a median 3%, and one in ten by over 14%, and it reversed the order's stability against small turns in 9 of the metals."]}, "run_times": {"this_property": ["r²SCAN single point (12 atoms, 75 k-points, spin-polarised, light settings): 23 s on 4 vCPUs (AMD EPYC).", "r²SCAN single point with exchange couplings (12 atoms, 500 k-points, spin-polarised): 12 min on 16 vCPUs (Intel Xeon).", "UppASD, classical Heisenberg Monte Carlo temperature scan with the model's ground state and spin waves (4 spins and 2,136 couplings per cell, supercells of some thousands of spins): 8.2 min on 2 vCPUs (AMD EPYC).", "Together these used 3.5 vCPU-hours."]}}